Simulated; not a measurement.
{"formula": "Sb2Se3", "space_group": "Pnma", "property": "the optical frequencies, with the atoms that move in each", "method": {"name": "lattice dynamics at Γ, starting from the crystal as relaxed in optB88-vdW", "program": "VASP 6.6.1", "run_in": "optB88-vdW", "as_run": ["VASP calculated the vibrations at Γ from displacements in optB88-vdW, for the relaxed crystal."], "in_general": "The harmonic frequencies at the zone centre of the primitive cell are calculated in the ground state's own method and magnetic order, for a metal or an insulator. They leave out the longitudinal shift, anharmonicity and the rest of the zone, so they can't show that a crystal is stable. Against 15 or more crystals' measurements, r²SCAN's and HSE06's highest frequency was typically 2 or 3% off, more if soft. Our DFT code gives the force constants, or VASP the forces on displaced atoms, from which our own scripts take them. The scripts impose the crystal's symmetry and the acoustic sum rule, and find the modes."}, "notes": ["VASP calculated the vibrations at Γ from displacements in optB88-vdW, for the relaxed crystal."], "caution": "Some of these results are doubtful; see the notes after them.", "values": {"lowest_optical_vibration_at_Γ_in_cm⁻¹": 13, "highest_vibration_at_Γ_without_the_longitudinal_shift_in_cm⁻¹": 211}, "structure": {"cell": {"a": 12.117, "b": 4.047, "c": 11.608}, "sites": [["Sb", "4c", 0.0272, 0.25, 0.1694], ["Sb", "4c", 0.3544, 0.25, 0.9595], ["Se", "4c", 0.0541, 0.25, 0.632], ["Se", "4c", 0.2124, 0.25, 0.3041], ["Se", "4c", 0.3714, 0.25, 0.552]], "relaxed_in": "optB88-vdW", "starting_structure": "a measured one from the Crystallography Open Database"}, "notes_on_the_results": {"notes": ["Optical vibrations at Γ in cm⁻¹, each with the element that has the largest share of its kinetic energy: 13 (54% Sb), 28 (62% Sb), 37 (70% Sb), 38 (55% Sb), 42 (78% Sb), 43 (86% Sb), 44 (84% Sb), 49 (50% Se), 50 (79% Sb), 50 (78% Sb), 53 (75% Sb), 54 (77% Sb), 54 (58% Sb), 56 (55% Se), 59 (65% Sb), 59 (51% Sb), 68 (55% Sb), 76 (52% Sb), 79 (59% Se), 80 (56% Sb), 84 (63% Se), 86 (56% Se), 88 (69% Se), 93 (69% Se), 96 (60% Se), 98 (70% Se), 101 (97% Se), 103 (55% Se), 104 (97% Se), 110 (93% Se), 111 (92% Se), 119 (96% Se), 119 (97% Se), 123 (83% Se), 124 (88% Se), 125 (86% Se), 126 (88% Se), 136 (73% Se), 138 (73% Se), 139 (78% Se), 140 (80% Se), 147 (90% Se), 151 (90% Se), 164 (73% Se), 165 (69% Se), 167 (78% Se), 171 (74% Se), 172 (50% Se), 173 (53% Se), 177 (67% Se), 187 (62% Se), 190 (61% Se), 193 (63% Se), 197 (57% Se), 197 (57% Se), 206 (55% Se), 211 (58% Se). In a polar crystal these are the transverse frequencies.", "The lowest frequency is too near zero to tell whether the crystal would distort, since for such a vibration a real one under 20 cm⁻¹ can't be told from an imaginary one.", "Each element's frequency in cm⁻¹, if one of its atoms moved in every primitive cell, all in step, with the other atoms held, as a root mean square over sites and directions: Sb 107 and Se 127. The root mean square of all the frequencies at Γ, with the three acoustic ones as zero, is 119 cm⁻¹."], "on_the_method": {"caveats": ["The lowest frequency is too near zero to tell whether the crystal would distort, since for such a vibration a real one under 20 cm⁻¹ can't be told from an imaginary one."]}}, "run_times": {"this_calculation": ["VASP, optB88-vdW forces in one displaced cell for Γ phonons, 40 runs (20 atoms): from 4.3 min (40 k-points) to 29 min (162 k-points) on 16 vCPUs, summing to 8.1 h."]}}